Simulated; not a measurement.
{"formula": "Al9Si2O16(BO3)", "space_group": "Cm", "property": "dielectric response", "method": {"name": "r²SCAN perturbation theory, at 0 K", "program": "dft", "known_error": "In our tests against measurements, in r²SCAN, electronic permittivities of main-group and closed-shell compounds were typically 4% too high (65 crystals), and static ones under 20 were 4% off (85, mostly measured at room temperature)."}, "notes": ["The indices and the reflectance, at normal incidence, hold well below the gap and above the vibrations, and the polarisability is by Clausius and Mossotti's relation. A single permittivity is a mean over directions, and the single index and the reflectance follow from the mean electronic permittivity. The principal indices are listed lowest first, and the birefringence is their spread.", "Tensors have x along a and y in the plane of a and b, and a Born tensor is that of the atom at its site's listed position, with a row for each direction of the field. An element's sites are numbered in the structure's order.", "The listed frequencies are harmonic, at Γ and transverse, with each degenerate set given once. Stability away from Γ wasn't calculated.", "The static permittivity is for a cell that keeps its shape, so it leaves out any part from a piezoelectric strain.", "The remaining notes are on the crystal's structure and ground state.", "The gap in r²SCAN is typically 20 to 30% too narrow, by our tests."], "structure": {"cell": {"a": 14.981, "b": 5.745, "c": 7.605, "beta": 92.49}, "sites": [["Al", "2a", 0, 0, 0], ["Al", "2a", 0.0448, 0, 0.6464], ["Al", "2a", 0.1971, 0, 0.9845], ["Al", "2a", 0.309, 0, 0.4632], ["Al", "2a", 0.5414, 0, 0.643], ["Al", "4b", 0.1243, 0.2432, 0.3139], ["Al", "4b", 0.3637, 0.2472, 0.7969], ["Si", "2a", 0.4507, 0, 0.1424], ["Si", "2a", 0.6962, 0, 0.9706], ["B", "2a", 0.7701, 0, 0.5111], ["O", "2a", 0.0599, 0, 0.2047], ["O", "2a", 0.0966, 0, 0.8592], ["O", "2a", 0.197, 0, 0.3887], ["O", "2a", 0.2909, 0, 0.8582], ["O", "2a", 0.3799, 0, 0.2914], ["O", "2a", 0.4264, 0, 0.6912], ["O", "2a", 0.5539, 0, 0.2223], ["O", "2a", 0.6158, 0, 0.8258], ["O", "2a", 0.696, 0, 0.4016], ["O", "2a", 0.7934, 0, 0.8804], ["O", "2a", 0.9412, 0, 0.7556], ["O", "4b", 0.0603, 0.2471, 0.5225], ["O", "4b", 0.1942, 0.269, 0.0966], ["O", "4b", 0.308, 0.2905, 0.5681], ["O", "4b", 0.4374, 0.23, 0.0128]], "relaxed_in": "r²SCAN", "starting_structure": "a calculated one from the Materials Project"}, "values": {"static_permittivity": 6.69, "electronic_permittivity": 2.68, "ionic_permittivity": 4.01, "refractive_index": 1.64, "principal_refractive_indices": [1.623, 1.639, 1.649], "birefringence": 0.025, "reflectance_below_the_gap": 0.058, "electronic_polarisability_Å3_per_formula_unit": 28.0, "static_permittivity_tensor": [[6.71, 0, 0.51], [0, 6.41, 0], [0.51, 0, 6.95]], "electronic_permittivity_tensor": [[2.66, 0, 0.03], [0, 2.72, 0], [0.03, 0, 2.67]], "born_charges_e": [{"site": "Al1", "mean": 2.74, "tensor": [[2.69, 0, 0.33], [0, 2.83, 0], [0.2, 0, 2.7]]}, {"site": "Al2", "mean": 2.62, "tensor": [[2.41, 0, -0.3], [0, 2.67, 0], [-0.27, 0, 2.77]]}, {"site": "Al3", "mean": 2.72, "tensor": [[2.88, 0, -0.2], [0, 2.86, 0], [-0.18, 0, 2.42]]}, {"site": "Al4", "mean": 3.0, "tensor": [[3.06, 0, 0.03], [0, 2.93, 0], [0.12, 0, 3.02]]}, {"site": "Al5", "mean": 2.72, "tensor": [[2.81, 0, 0.04], [0, 2.68, 0], [0.1, 0, 2.66]]}, {"site": "Al6", "mean": 3.02, "tensor": [[2.68, -0.09, -0.01], [-0.01, 3.11, -0.01], [-0.09, 0.13, 3.26]]}, {"site": "Al7", "mean": 2.96, "tensor": [[2.98, -0.07, 0.13], [-0.09, 3.15, -0.11], [0.14, 0.04, 2.77]]}, {"site": "Si1", "mean": 3.28, "tensor": [[3.35, 0, -0.06], [0, 3.07, 0], [-0.03, 0, 3.41]]}, {"site": "Si2", "mean": 3.19, "tensor": [[3.29, 0, -0.16], [0, 3.23, 0], [-0.06, 0, 3.04]]}, {"site": "B", "mean": 2.21, "tensor": [[2.11, 0, 1.07], [0, 2.87, 0], [1.05, 0, 1.65]]}, {"site": "O1", "mean": -1.84, "tensor": [[-1.62, 0, -0.36], [0, -1.92, 0], [-0.34, 0, -1.99]]}, {"site": "O2", "mean": -1.77, "tensor": [[-1.99, 0, -0.19], [0, -1.37, 0], [-0.22, 0, -1.96]]}, {"site": "O3", "mean": -1.85, "tensor": [[-2.02, 0, -0.28], [0, -1.89, 0], [-0.3, 0, -1.63]]}, {"site": "O4", "mean": -1.85, "tensor": [[-2.1, 0, 0.39], [0, -1.95, 0], [0.38, 0, -1.51]]}, {"site": "O5", "mean": -1.79, "tensor": [[-2.07, 0, 0.77], [0, -1.1, 0], [0.8, 0, -2.21]]}, {"site": "O6", "mean": -1.9, "tensor": [[-2.24, 0, 0.12], [0, -1.84, 0], [0.08, 0, -1.62]]}, {"site": "O7", "mean": -1.86, "tensor": [[-2.19, 0, -0.41], [0, -1.76, 0], [-0.43, 0, -1.62]]}, {"site": "O8", "mean": -1.77, "tensor": [[-1.94, 0, -0.7], [0, -1.36, 0], [-0.76, 0, -2.03]]}, {"site": "O9", "mean": -1.77, "tensor": [[-2.01, 0, -0.79], [0, -1.65, 0], [-0.8, 0, -1.67]]}, {"site": "O10", "mean": -1.85, "tensor": [[-2.34, 0, 0.53], [0, -1.8, 0], [0.48, 0, -1.4]]}, {"site": "O11", "mean": -1.87, "tensor": [[-2.13, 0, 0.14], [0, -1.85, 0], [0.07, 0, -1.63]]}, {"site": "O12", "mean": -1.78, "tensor": [[-1.4, 0.04, 0.4], [0.03, -1.96, 0], [0.41, -0.02, -1.97]]}, {"site": "O13", "mean": -1.78, "tensor": [[-1.35, -0.06, 0.27], [-0.04, -2.12, 0.25], [0.34, 0.24, -1.86]]}, {"site": "O14", "mean": -1.77, "tensor": [[-1.37, 0.51, -0.45], [0.44, -2.37, 0.14], [-0.47, 0.13, -1.58]]}, {"site": "O15", "mean": -1.82, "tensor": [[-1.5, -0.19, -0.34], [-0.2, -2.14, 0.49], [-0.29, 0.47, -1.82]]}], "infrared_active_frequencies_cm-1": [142, 158, 170, 171, 195, 196, 205, 218, 222, 223, 236, 249, 250, 257, 261, 262, 262, 278, 290, 301, 311, 316, 323, 328, 340, 350, 351, 359, 361, 371, 371, 386, 397, 397, 399, 416, 425, 427, 431, 433, 443, 468, 472, 476, 479, 495, 507, 521, 521, 539, 548, 561, 576, 585, 587, 595, 600, 609, 621, 630, 643, 647, 653, 675, 683, 714, 720, 738, 747, 752, 758, 764, 778, 801, 842, 842, 872, 886, 889, 920, 922, 925, 933, 941, 987, 995, 1092, 1138, 1232, 1359], "permittivity_that_each_adds": [0.05, 0.03, 0.16, 0.01, 0.1, 0.01, 0.0, 0.06, 0.0, 0.03, 0.03, 0.04, 0.17, 0.01, 0.08, 0.0, 0.0, 0.0, 0.07, 0.01, 0.03, 0.0, 0.02, 0.0, 0.04, 0.01, 0.1, 0.01, 0.0, 0.05, 0.02, 0.04, 0.03, 0.0, 0.16, 0.0, 0.0, 0.02, 0.08, 0.0, 0.01, 0.01, 0.0, 0.46, 0.02, 0.23, 0.26, 0.03, 0.11, 0.0, 0.2, 0.04, 0.24, 0.04, 0.02, 0.03, 0.01, 0.0, 0.0, 0.0, 0.0, 0.02, 0.0, 0.02, 0.01, 0.0, 0.06, 0.03, 0.03, 0.01, 0.18, 0.03, 0.0, 0.03, 0.06, 0.0, 0.0, 0.01, 0.05, 0.04, 0.0, 0.02, 0.01, 0.02, 0.02, 0.01, 0.04, 0.03, 0.04, 0.03], "other_optical_frequencies_cm-1": [], "highest_polar_longitudinal_frequency_cm-1": 1391}, "ground_state": {"method": "r²SCAN", "program": "dft", "energy_above_hull_meV_per_atom": 12, "magnetic_order": "none"}, "notes_on_the_results": {"notes": ["Of the 4.01 that the ions add to the mean permittivity, 0.46 comes from the vibration at 476 cm⁻¹ (kinetic energy 60% Al and 35% O). The lowest vibration that adds 0.1 or more is at 170 cm⁻¹ (68% O and 26% Al), and adds 0.16. The polar vibrations' mean frequency, weighted by what each adds and taken over inverse squares, is 370 cm⁻¹. That leaves out those under 170 cm⁻¹, which together add only 0.08.", "The lowest optical vibration's kinetic energy is 63% O and 31% Al, and the highest one's 69% B and 30% O."]}, "run_times": {"this_property": ["r²SCAN DFPT Γ-point phonons, permittivity and Born charges with their ground state (31 atoms, 36 k-points, further k-points of its own for the field's response): 85 s on 16 vCPUs (AMD EPYC)."]}}